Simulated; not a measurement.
{"formula": "Cs2KDyCl6", "space_group": "Fm-3m", "property": "effective masses", "method": {"name": "r²SCAN+rVV10 without spin–orbit coupling or phonons, as the bare bands' conductivity masses, averaged over each edge's carriers at 300 K", "program": "Our DFT code and BoltzTraP2 26.3.1"}, "notes": ["The distance to the next band is the least at one k-point, among the states within 0.1 eV of the edge.", "Real 4f levels, which are left out, can lie within the gap, and then take the place of a band edge.", "Spin–orbit coupling splits a degenerate valence top, and in our tests on nine cubic crystals made the holes' density-of-states mass 1.8 times lighter.", "The remaining notes are on the crystal's structure and ground state.", "Dy is calculated as trivalent, with its 4f electrons held in the core, so their moment and levels are left out. Its PAW file is pslibrary's, regenerated with an added f projector that was set by agreement with VASP.", "The gap in r²SCAN+rVV10 is usually too narrow, but the 4f levels that are left out, above all Pr's and Tb's, can really lie inside a wide gap, and make the real one narrower still."], "caution": "Some of these results are doubtful; see the notes after them.", "structure": {"cell": {"a": 11.067}, "sites": [["Cs", "8c", 0.25, 0.25, 0.25], ["K", "4a", 0, 0, 0], ["Dy", "4b", 0.5, 0.5, 0.5], ["Cl", "24e", 0.2641, 0, 0]], "relaxed_in": "r²SCAN+rVV10", "starting_structure": "a calculated one from the Materials Project"}, "values": {"electron_mass_mₑ": 1.4, "electron_density_of_states_mass_mₑ": 3.6, "effective_density_of_conduction_states_at_300_K_per_cm3": 1.7e+20, "conduction_bottom_at": "Γ", "distance_to_the_next_conduction_band_eV": 0.0, "hole_mass_mₑ": 3.1, "hole_density_of_states_mass_mₑ": 11, "effective_density_of_valence_states_at_300_K_per_cm3": 8.6e+20, "valence_top_at": "Γ", "distance_to_the_next_valence_band_eV": 0.0}, "ground_state": {"method": "r²SCAN+rVV10", "program": "our DFT code", "energy_above_hull_meV_per_atom": 10, "magnetic_order_without_4f_moments": "none"}, "notes_on_the_results": {"notes": ["Three bands meet at the conduction bottom, to within 5 meV.", "Three bands meet at the valence top, to within 5 meV.", "The remaining notes are on the crystal's structure and ground state.", "Another structure of this formula, one from Alexandria in space group P2_1/c, lies 9 meV per atom below the crystal."], "on_the_method": {"known_error": "We have no test on bands as narrow as its holes', whose masses depend strongly on the functional, and whose real carriers often hop as small polarons."}}, "run_times": {"this_property": ["Our DFT code, r²SCAN+rVV10 single point with band energies, 3 runs (10 atoms, 3×3×3 k-mesh): from 6 s (bands at 3 k-points) to 10 s (bands at 16 k-points) on 4 vCPUs (Intel Xeon), summing to 22 s.", "Our DFT code, r²SCAN+rVV10 single point with band energies, 4 runs (10 atoms, 3×3×3 k-mesh): from 9 s (bands at 114 k-points) to 30 s (bands at 320 k-points) on 16 vCPUs (Intel Xeon), summing to 67 s.", "BoltzTraP2, band interpolation and Boltzmann transport (10 atoms, 11 bands, 189 irreducible k-points): 11 s on 4 vCPUs (AMD EPYC).", "Together these used 20 vCPU-minutes."]}}